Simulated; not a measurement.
{"title": "Dissociative adsorption, on bare Rh(111): H₂O dissociates at a bond to H", "sort": "dissociative adsorption", "process": "Steps of this sort occur in chemical vapour and atomic layer deposition. These molecules and this surface are one of many combinations that were calculated for comparison, and need not be a working process.", "equation": "H₂O → OH* + H*", "notation": "A star marks what is bound to the surface.", "surface": "bare Rh(111)", "molecules": ["H₂O, water"], "series": [{"series": "on several surfaces: H₂O dissociates at a bond to H", "what_changes": "the surface", "here": "bare Rh(111)"}, {"series": "on bare Rh(111): HY dissociates at a bond to H", "what_changes": "the molecule HY", "here": "H₂O"}], "method": {"slab": "The slab was cut from the bulk crystal, with 4 atomic layers. The lowest 2 are held at the bulk's places. The cell has r²SCAN+rVV10's own lattice constants. For this record DFT relaxed all but the 32 held atoms of the slab's 64 (Rh₆₄), in a periodic cell of 10.71 by 10.71 Å at 120° (0.99 nm²) that is 22.5 Å high.", "dft": "Plane-wave PAW DFT in our DFT code, with a cutoff of 540 eV (around which the plane waves fade out), a 3×3 mesh of k-points centred on Γ, Gaussian smearing of 0.2 eV and a dipole correction. Each gas is one molecule in a box, at the same cutoff. Structures were converged on r²SCAN+rVV10's own forces, to 0.03 eV/Å unless a doubt says otherwise, by our optimiser, in which a learned potential only chooses the next point. Each energy is then a single point with a search for lower electronic states, magnetic ones included. That search keeps the metal's magnetic order. The values in rev-vdW-DF2 and RPBE are such single points on r²SCAN+rVV10's structures, and not those methods' own minima or saddles. RPBE has no dispersion term, so can put a state that dispersion binds, as it does a large adsorbed molecule, far too high.", "search": "Paths were searched with the potential PET-MAD (PET-MAD-S 1.6, learned from r²SCAN without spin), with D3(BJ) added. From 2 choices of reacting atoms it relaxed 204 poses with the bonds half made, tried to climb from 16 of them to saddles, and drove the bonds from 20 other starts, and found 36 paths, repeats included. The choices were of these sorts: over one Rh atom; with the molecule's H brought to a Rh atom bonded to nine Rh, and its O to a Rh atom bonded to nine Rh. A second learned potential made 133 further searches for saddles and relaxed 200 poses of the adsorbed gas. 6 of the lowest paths were then tried in DFT. The record gives one that runs downhill from the gas if there is one, and otherwise the lowest, preferring those without side reactions. Each saddle has a negative curvature in DFT, and was followed down on both sides. A lower path, or another reaction altogether, may exist. Any barrier between the gas and the path's start wasn't searched for in DFT.", "zero_point_terms": "They are harmonic, from the vibrations of 5 atoms at and around the reacting bonds, with all the others held. Each is for r²SCAN+rVV10's own states, and needn't suit a method whose value is between others."}, "known_errors": ["This sort of step missed our check against measurements. Against 10 barriers from the gas to the dissociation of H₂, CH₄ and NH₃ on elemental metals, derived from experiments, r²SCAN+rVV10 was off by 0.34 eV on average (55% of their mean size), and too low in 9. Of 24 differences over 0.3 eV between those cases, r²SCAN+rVV10 had the right sign in 24, and was off by 0.26 eV (35%) on average. Most of the references are for a rigid face, where ours relaxes. That of H₂ on Ru is on the way in from the gas, where ours is a later saddle. No precursor was checked.", "In 97 random steps of this kind, searched with one potential, a second search with twice the tries found a path more than 0.1 eV lower, or one with no barrier, in 16, where barriers averaged 0.9 eV. Three slower ones hadn't ended, and neither search can find a mechanism that wasn't among its routes.", "On our structures, mostly of non-metals, VASP's single points repeated 133 of r²SCAN+rVV10's barriers to 0.008 eV on average (1% of their mean size), and 159 reaction energies to 0.012 eV (1%). A finer k-mesh moved such values by under 0.01 eV on average (under 1%), and by 0.17 eV at most.", "Energies are electronic ones, extrapolated to no smearing, with no zero-point, thermal or entropy terms and no spin–orbit coupling. They hold for this slab and coverage, and the slab's size wasn't varied for this case."], "doubts": ["Some of these results are doubtful; see the notes after them."], "reacting_bonds": {"site_and_mechanism": "with the molecule's H brought to a Rh atom bonded to nine Rh, and its O to a Rh atom bonded to nine Rh", "bonds_to_break": ["H66–O65"], "pairs_that_the_search_drew_together": ["H66–Rh55", "O65–Rh56"]}, "outcome": "One saddle was found on the path.", "values": [{"quantity": "barrier", "definition": "The energy of the saddle less that of the path's start.", "eV": {"r²SCAN+rVV10": 0.98, "rev-vdW-DF2": 0.93, "RPBE": 1.01}, "agreement": "The slab's 2 methods with dispersion span 0.05 eV, or 5% of r²SCAN+rVV10's value.", "zero_point_term_to_add_eV": {"r²SCAN+rVV10": -0.22}}, {"quantity": "saddle's energy from the gas", "definition": "The energy of the saddle less that of the reactants apart. It's negative where the saddle lies below the gas's level.", "eV": {"r²SCAN+rVV10": 0.35, "rev-vdW-DF2": 0.43, "RPBE": 0.95}, "agreement": "The slab's 2 methods with dispersion agree on the sign, and span 0.08 eV, or 23% of r²SCAN+rVV10's value. RPBE, without dispersion, has the same sign as r²SCAN+rVV10.", "zero_point_term_to_add_eV": {"r²SCAN+rVV10": -0.15}}, {"quantity": "reverse barrier", "definition": "The energy of the saddle less that of the path's end.", "eV": {"r²SCAN+rVV10": 1.03, "rev-vdW-DF2": 0.9, "RPBE": 0.8}, "agreement": "The slab's 2 methods with dispersion span 0.13 eV, or 13% of r²SCAN+rVV10's value.", "zero_point_term_to_add_eV": {"r²SCAN+rVV10": -0.09}}, {"quantity": "adsorption energy", "definition": "The energy of the path's start less that of the reactants apart. It's negative where the gas binds, before it reacts. Only places near the reacting sites were searched.", "eV": {"r²SCAN+rVV10": -0.63, "rev-vdW-DF2": -0.5, "RPBE": -0.06}, "agreement": "The slab's 2 methods with dispersion agree on the sign, and span 0.13 eV, or 21% of r²SCAN+rVV10's value. RPBE, without dispersion, has the same sign as r²SCAN+rVV10.", "zero_point_term_to_add_eV": {"r²SCAN+rVV10": 0.08}}, {"quantity": "reaction energy", "definition": "The energy of the path's end less that of the reactants apart. It's negative where the step releases energy. The product is the minimum in which this path ends, and may not be the lowest.", "eV": {"r²SCAN+rVV10": -0.69, "rev-vdW-DF2": -0.47, "RPBE": 0.15}, "agreement": "The slab's 2 methods with dispersion agree on the sign, and span 0.22 eV, or 32% of r²SCAN+rVV10's value. RPBE, without dispersion, has the opposite sign to r²SCAN+rVV10.", "zero_point_term_to_add_eV": {"r²SCAN+rVV10": -0.06}}, {"quantity": "reaction energy to the lowest product found", "definition": "The same equation's energy, to the lowest product of a separate search over sites and conformers, which a learned potential proposed and DFT relaxed. No path to that product was calculated. This case's series take this value. Its route or site, before it relaxed: with the molecule's H brought to a Rh atom bonded to nine Rh, and its O to a Rh atom bonded to nine Rh. In it O65 is bonded to H67, Rh52, Rh51 and Rh56; H66 is bonded to Rh55, Rh54 and Rh59. It's the lower of the two in r²SCAN+rVV10, but in RPBE the product of the plain reaction energy lies lower.", "eV": {"r²SCAN+rVV10": -0.77, "rev-vdW-DF2": -0.51, "RPBE": 0.2}, "agreement": "The slab's 2 methods with dispersion agree on the sign, and span 0.26 eV, or 34% of r²SCAN+rVV10's value. RPBE, without dispersion, has the opposite sign to r²SCAN+rVV10."}], "rate_constants": {"about": "log₁₀ of rates in s⁻¹ over one saddle at one site, by harmonic transition-state theory. Each takes its method's energies, and r²SCAN+rVV10's quantum vibrations of the atoms that the zero-point terms cover, with those under 50 cm⁻¹ raised to that. The spread is that of the methods with dispersion. It isn't the whole error, since tunnelling, other paths, anharmonic motion and the other atoms' entropy are left out. None is given where a barrier is too low for the theory, or from a molecule that the method binds by under 3kT. They haven't been checked against measurements, and aren't rates of growth or etching.", "tables": [{"of": "From the gas over the saddle. It's for a free site and an ideal gas at 1 Torr, and holds while adsorbed molecules mostly desorb again. None is given where they would mostly fill the site.", "rates": [{"celsius": 100, "log10_per_second": {"r²SCAN+rVV10": 0.0, "rev-vdW-DF2": -1.1, "RPBE": -8.2}, "spread_in_decades": 1.1}, {"celsius": 200, "log10_per_second": {"r²SCAN+rVV10": 0.6, "rev-vdW-DF2": -0.3, "RPBE": -5.9}, "spread_in_decades": 0.9}, {"celsius": 300, "log10_per_second": {"r²SCAN+rVV10": 1.0, "rev-vdW-DF2": 0.3, "RPBE": -4.4}, "spread_in_decades": 0.7}, {"celsius": 400, "log10_per_second": {"r²SCAN+rVV10": 1.3, "rev-vdW-DF2": 0.7, "RPBE": -3.2}, "spread_in_decades": 0.6}]}, {"of": "From the path's start over the saddle. The molecule can desorb instead, so this doesn't rank gases by how readily they react.", "rates": [{"celsius": 100, "log10_per_second": {"r²SCAN+rVV10": 1.9, "rev-vdW-DF2": 2.6, "RPBE": null}, "spread_in_decades": 0.7}, {"celsius": 200, "log10_per_second": {"r²SCAN+rVV10": 4.1, "rev-vdW-DF2": 4.6, "RPBE": null}, "spread_in_decades": 0.5}, {"celsius": 300, "log10_per_second": {"r²SCAN+rVV10": 5.5, "rev-vdW-DF2": 6.0, "RPBE": null}, "spread_in_decades": 0.5}, {"celsius": 400, "log10_per_second": {"r²SCAN+rVV10": 6.5, "rev-vdW-DF2": 6.9, "RPBE": null}, "spread_in_decades": 0.4}]}, {"of": "Backwards from the path's end over the saddle.", "rates": [{"celsius": 100, "log10_per_second": {"r²SCAN+rVV10": 0.4, "rev-vdW-DF2": 2.2, "RPBE": 3.6}, "spread_in_decades": 1.8}, {"celsius": 200, "log10_per_second": {"r²SCAN+rVV10": 3.3, "rev-vdW-DF2": 4.7, "RPBE": 5.7}, "spread_in_decades": 1.4}, {"celsius": 300, "log10_per_second": {"r²SCAN+rVV10": 5.1, "rev-vdW-DF2": 6.3, "RPBE": 7.2}, "spread_in_decades": 1.2}, {"celsius": 400, "log10_per_second": {"r²SCAN+rVV10": 6.4, "rev-vdW-DF2": 7.4, "RPBE": 8.2}, "spread_in_decades": 1.0}]}]}, "notes": ["In rev-vdW-DF2 the atoms' moments differ much from r²SCAN+rVV10's in the surface before the step, the path's start, the saddle and the path's end.", "In RPBE the atoms' moments differ much from r²SCAN+rVV10's in the surface before the step, the path's start, the saddle and the path's end."], "states": {"about": "All of these are r²SCAN+rVV10's, unless a key names another method. An atom's number is its place in the cell, and a bonded neighbour is any atom within about 1.3 times the sum of the covalent radii, which at a saddle can be a mere contact. Energies count from the surface before the step, with any arriving gas far away. An imaginary wavenumber is from DFT's curvature along a direction that the optimiser's model gave, so its size is a lower limit. Stiff vibrations are the harmonic ones above 1300 cm⁻¹, of the atoms around the reacting bonds alone. Atoms' moments are Hirshfeld's. Where a molecule has no bound empty level, its LUMO is a state of its box. A d band's centre is taken from 10 eV below the Fermi level to 5 eV above. The dipole is the whole cell's, and is positive where its positive end is on top.", "in_order": [{"state": "the surface before the step", "is": "a minimum", "bonded_neighbours_Å": {"Rh55": "9 Rh at 2.66 to 2.68", "Rh56": "9 Rh at 2.66 to 2.68"}, "bader_charges_e": {"Rh55": -0.05, "Rh56": -0.05}, "moments_muB": {"cell": 0.5, "Rh55": -0.46, "Rh56": -0.46}, "work_function_eV": 5.22, "d_band_centres_from_the_fermi_level_eV": {"Rh55": -1.95, "Rh56": -1.95}, "cell's_moment_by_method_muB": {"r²SCAN+rVV10": 0.5, "rev-vdW-DF2": 0.0, "RPBE": 0.0}, "dipole_e_Å": 0.01}, {"state": "the arriving gas", "is": "a molecule of H₂O", "lengths_Å": {"H66–O65": 0.96}, "stiff_vibrations_per_cm": [1642, 3811, 3913], "bonded_neighbours_Å": {"O65": "H66 0.96, H67 0.96", "H66": "O65 0.96"}, "bader_charges_e": {"O65": -1.13, "H66": 0.57}, "homo_lumo_gap_eV": {"r²SCAN+rVV10": 7.22}}, {"state": "the path's start", "is": "a minimum", "energy_eV": -0.63, "lengths_Å": {"H66–O65": 0.97, "H66–Rh55": 3.24, "O65–Rh56": 2.25}, "stiff_vibrations_per_cm": [1595, 3666, 3764], "bonded_neighbours_Å": {"Rh55": "9 Rh at 2.65 to 2.69", "Rh56": "O65 2.25, 9 Rh at 2.68 to 2.70", "O65": "H67 0.97, H66 0.97, Rh56 2.25", "H66": "O65 0.97"}, "bader_charges_e": {"Rh55": -0.08, "Rh56": 0.1, "O65": -1.13, "H66": 0.6, "sum over the atoms from the gas": 0.06}, "moments_muB": {"cell": 0.76, "Rh55": -0.42, "Rh56": -0.23, "O65": -0.01, "H66": 0.0}, "work_function_eV": 4.69, "dipole_e_Å": 0.3}, {"state": "the saddle", "is": "a saddle", "energy_eV": 0.35, "lengths_Å": {"H66–O65": 1.52, "H66–Rh55": 1.97, "O65–Rh56": 2.05}, "imaginary_wavenumber_per_cm": 961, "stiff_vibrations_per_cm": [3712], "bonded_neighbours_Å": {"Rh55": "H66 1.97, 9 Rh at 2.66 to 2.72", "Rh56": "O65 2.05, 9 Rh at 2.67 to 2.72", "O65": "H67 0.97, Rh56 2.05", "H66": "Rh51 1.79, Rh55 1.97"}, "bader_charges_e": {"Rh55": 0.0, "Rh56": 0.22, "O65": -0.99, "H66": 0.12, "sum over the atoms from the gas": -0.31}, "moments_muB": {"cell": 0.76, "Rh55": -0.4, "Rh56": -0.17, "O65": 0.0, "H66": 0.0}, "work_function_eV": 5.21, "dipole_e_Å": 0.01, "other_bonds_since_the_reactants": "Rh51–H66 formed"}, {"state": "the path's end", "is": "a minimum", "energy_eV": -0.69, "lengths_Å": {"H66–O65": 4.36, "H66–Rh55": 1.84, "O65–Rh56": 2.1}, "stiff_vibrations_per_cm": [3702], "bonded_neighbours_Å": {"Rh55": "H66 1.84, 9 Rh at 2.66 to 2.73", "Rh56": "O65 2.10, 9 Rh at 2.65 to 2.72", "O65": "H67 0.97, Rh57 2.09, Rh56 2.10", "H66": "Rh51 1.84, Rh55 1.84, Rh50 1.85"}, "bader_charges_e": {"Rh55": 0.01, "Rh56": 0.17, "O65": -1.03, "H66": -0.19, "sum over the atoms from the gas": -0.65}, "moments_muB": {"cell": 0.85, "Rh55": -0.37, "Rh56": -0.2, "O65": -0.01, "H66": 0.0}, "work_function_eV": 5.1, "dipole_e_Å": 0.07, "other_bonds_since_the_reactants": "Rh50–H66, Rh51–H66 and Rh57–O65 formed"}]}, "structures": {"about": "Positions in Å of the reacting groups and the atoms that hold them, with the vacuum along +z. The slab is periodic in its plane, so two bonded atoms may be printed a cell apart. The minima and saddles are r²SCAN+rVV10's.", "the path's start": "Rh50 4.02 -0.77 12.50; Rh51 2.67 1.54 12.49; Rh55 5.36 1.53 12.49; Rh56 4.02 3.87 12.56; Rh57 5.36 6.20 12.49; O65 3.97 3.83 14.81; H66 3.84 2.89 15.00; H67 3.12 4.25 15.01", "the saddle": "Rh50 4.02 -0.80 12.50; Rh51 2.67 1.52 12.54; Rh55 5.37 1.52 12.52; Rh56 4.02 3.88 12.56; Rh57 5.36 6.20 12.50; O65 4.11 3.32 14.53; H66 3.90 2.05 13.72; H67 3.24 3.47 14.93", "the path's end": "Rh50 4.02 -0.80 12.53; Rh51 2.65 1.56 12.52; Rh55 5.39 1.55 12.52; Rh56 4.04 3.88 12.56; Rh57 5.37 6.17 12.56; O65 4.71 5.03 14.18; H66 4.01 0.78 13.49; H67 4.00 5.45 14.68"}, "notes_on_the_results": {"doubts": ["In r²SCAN+rVV10 this slab is slightly lower with weak magnetic moments, which are probably an artefact of the functional."]}, "run_times": ["search for the step's paths with the learned potential PET-MAD and D3(BJ) (67 atoms): 805 s on 16 vCPUs (AMD EPYC).", "first guesses at the step's saddles with the learned potential PET-MAD and D3(BJ) (67 atoms): 152 s on 16 vCPUs (AMD EPYC).", "searches for saddles and their ends with a learned potential, and not DFT, 3 runs (67 atoms): 5 to 50 s each on one shared H100.", "turning groups about their bonds, with no energies: 2 s on 4 vCPUs (Intel Xeon).", "relaxations with a learned potential, and not DFT, 2 runs (67 atoms): 13 to 30 s each on one shared H100.", "checks of the proposed structures with the learned potential PET-MAD and D3(BJ), 2 runs (67 atoms): 31 to 52 s each on 8 vCPUs (AMD EPYC, Intel Xeon).", "r²SCAN+rVV10 relaxation in our DFT code, with the learned potential PET-MAD choosing the steps, 8 runs (64 to 67 atoms): 115 to 1,723 s each on 16 vCPUs (AMD EPYC, AMD EPYC 9755, Intel Xeon).", "r²SCAN+rVV10 single point in our DFT code, with a search for lower electronic states, 11 runs (64 to 67 atoms): 379 to 1,729 s each on 16 vCPUs (AMD EPYC, AMD EPYC 9R45, Intel Xeon).", "r²SCAN+rVV10 relaxation of a molecule in our DFT code, with the learned potential PET-MAD choosing the steps (3 atoms): 12 s on 8 vCPUs (AMD EPYC).", "r²SCAN+rVV10 single point of a molecule in our DFT code, with a search for lower electronic states (3 atoms): 15 s on 8 vCPUs (AMD EPYC).", "r²SCAN+rVV10 search for saddles and their ends in our DFT code, with the learned potential PET-MAD choosing the steps (67 atoms): 11,952 s on 16 vCPUs (Intel Xeon 6975P-C).", "search for the lowest product with the learned potential PET-MAD and D3(BJ) (67 atoms): 253 s on 16 vCPUs (AMD EPYC).", "rev-vdW-DF2 single point in our DFT code, with a search for lower electronic states, 2 runs (64 to 67 atoms): 228 to 347 s each on 16 vCPUs (Intel Xeon).", "RPBE single point in our DFT code, with a search for lower electronic states, 2 runs (64 to 67 atoms): 299 to 339 s each on 16 vCPUs (Intel Xeon).", "rev-vdW-DF2 single point of a molecule in our DFT code, with a search for lower electronic states (3 atoms): 11 s on 8 vCPUs (AMD EPYC).", "RPBE single point of a molecule in our DFT code, with a search for lower electronic states (3 atoms): 6 s on 8 vCPUs (AMD EPYC).", "rev-vdW-DF2 single points on 3 structures in our DFT code, with a search for lower electronic states (67 atoms): 967 s on 16 vCPUs (Intel Xeon).", "RPBE single points on 3 structures in our DFT code, with a search for lower electronic states (67 atoms): 594 s on 16 vCPUs (AMD EPYC).", "r²SCAN+rVV10 force constants by finite differences in our DFT code, 4 runs (64 to 67 atoms): 1,193 to 3,744 s each on 16 vCPUs (Intel Xeon, Intel Xeon 6975P-C).", "r²SCAN+rVV10 force constants by finite differences in our DFT code (3 atoms): 35 s on 8 vCPUs (AMD EPYC)."]}